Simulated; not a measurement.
{"formula": "V7Sb3O24", "space_group": "P1", "property": "effective masses", "method": {"name": "r²SCAN+U without spin–orbit coupling or phonons, as the bare bands' conductivity masses, averaged over each edge's carriers at 300 K", "program": "The DFT code and BoltzTraP2 26.3.1"}, "notes": ["A carrier's mass is the harmonic mean over directions.", "The distance to the next band is the least at one k-point, among the states within 0.1 eV of the edge.", "A density-of-states mass is that of one band with both spins which would hold as many carriers.", "The moments are held in their order, which a real crystal may have lost at 300 K. Another order, even of nearly the same energy, can halve or double a heavy mass.", "Values are capped at 50 mₑ. A heavier mass is only rough, and the interpolation's noise can make it far too light.", "These masses can depend strongly on the U, and with the same U two codes differed by a quarter in one of our tests. Real carriers in such a crystal may hop as small polarons, which are left out.", "Coordinates of k are in the reciprocal axes of the conventional cell.", "The remaining notes are on the crystal's structure and ground state.", "In our tests on oxides, the gap in r²SCAN with a U missed measured ones by 0.5 eV on average, and was about as often too wide as too narrow.", "r²SCAN+U can choose the wrong magnetic order, or give one to a crystal that really has none.", "With a U, an order of the d orbitals can distort a crystal far more than it really does."], "caution": "Some of these results are doubtful; see the notes after them.", "structure": {"cell": {"a": 8.894, "b": 8.896, "c": 9.32, "alpha": 61.58, "beta": 90, "gamma": 60.03}, "sites": [["V", "1a", 0, 0, 0], ["V", "1a", 0.0648, 0.4327, 0.4952], ["V", "1a", 0.2759, 0.4327, 0.0006], ["V", "1a", 0.5012, 0.7108, 0.4987], ["V", "1a", 0.5666, 0.7093, 0.0001], ["V", "1a", 0.7797, 0.9967, 0.4966], ["V", "1a", 0.8892, 0.4972, 0.823], ["Sb", "1a", 0.1735, 0.9327, 0.6699], ["Sb", "1a", 0.3852, 0.5041, 0.3125], ["Sb", "1a", 0.6765, 0.9245, 0.1826], ["O", "1a", 0.0234, 0.4229, 0.6701], ["O", "1a", 0.0377, 0.0123, 0.8153], ["O", "1a", 0.1171, 0.3966, 0.9686], ["O", "1a", 0.1344, 0.202, 0.5176], ["O", "1a", 0.2035, 0.8094, 0.1673], ["O", "1a", 0.2305, 0.6518, 0.8162], ["O", "1a", 0.2317, 0.4831, 0.4609], ["O", "1a", 0.2566, 0.4726, 0.1667], ["O", "1a", 0.2922, 0.8471, 0.521], ["O", "1a", 0.3975, 0.8481, 0.8112], ["O", "1a", 0.4908, 0.2252, 0.0446], ["O", "1a", 0.5147, 0.537, 0.4542], ["O", "1a", 0.5254, 0.8918, 0.3347], ["O", "1a", 0.5397, 0.5273, 0.1625], ["O", "1a", 0.5545, 0.8831, 0.0446], ["O", "1a", 0.5628, 0.201, 0.4546], ["O", "1a", 0.6659, 0.5812, 0.6777], ["O", "1a", 0.763, 0.5806, 0.9742], ["O", "1a", 0.7952, 0.9648, 0.3269], ["O", "1a", 0.8259, 0.7811, 0.6721], ["O", "1a", 0.8317, 0.9541, 0.0368], ["O", "1a", 0.8646, 0.6237, 0.3246], ["O", "1a", 0.9338, 0.2245, 0.9723], ["O", "1a", 0.9401, 0.0419, 0.5242]], "relaxed_in": "r²SCAN+U (U = 1 eV on V)", "starting_structure": "a guess, made by putting other elements into another crystal's structure, and relaxing or resizing it with learned potentials"}, "values": {"electron_mass_mₑ": 7.7, "electron_masses_by_direction_mₑ": {"at 7° from a": 3.2, "at 23° from [1−10]": 15, "at 3° from the normal to the ab plane": "over 50"}, "electron_density_of_states_mass_mₑ": 5.3, "effective_density_of_conduction_states_at_300_K_per_cm3": 3.1e+20, "conduction_bottom_at": "zone-boundary point k = (0.5, 0.5, 0)", "distance_to_the_next_conduction_band_of_its_spin_eV": 0.12, "distance_to_the_conduction_bottom_of_the_other_spin_eV": 0.14, "hole_mass_mₑ": 36, "hole_masses_by_direction_mₑ": {"at 13° from [1−10]": 27, "at 7° from [110]": 35, "at 12° from the normal to the ab plane": "over 50"}, "hole_density_of_states_mass_mₑ": 11, "effective_density_of_valence_states_at_300_K_per_cm3": 9.6e+20, "valence_top_at": "zone-boundary point k = (0, 0, 0.5)", "distance_to_the_next_valence_band_of_its_spin_eV": 0.01, "distance_to_the_valence_top_of_the_other_spin_eV": 1.77}, "ground_state": {"method": "r²SCAN+U", "program": "dft", "energy_above_hull_meV_per_atom": 0, "magnetic_order": "ferromagnetic", "kind_of_order_is_decided_in_this_method": false}, "notes_on_the_results": {"notes": ["Electrons, whose edge lies at the zone-boundary point k = (0.5, 0.5, 0): 3.22 mₑ at 7° from a, 15.4 at 23° from [1−10] and 74 at 3° from the normal to the ab plane, with a harmonic mean of 7.71. Their density-of-states mass, that of one band with both spins which would hold as many carriers as all their valleys do, is 5.35 mₑ. At the edge's own wavevector, the next band of its spin lies 0.45 eV higher. Among the states within 0.1 eV of the edge, that vertical distance falls to about 0.12 eV. The other spin's edge lies about 0.14 eV higher.", "Holes, whose edge lies at the zone-boundary point k = (0, 0, 0.5): 27.2 mₑ at 13° from [1−10], 35.3 at 7° from [110] and 56 at 12° from the normal to the ab plane, with a harmonic mean of 36.1. Their density-of-states mass, that of one band with both spins which would hold as many carriers as all their valleys do, is 11.3 mₑ. At the edge's own wavevector, the next band of its spin lies 0.12 eV lower. Among the states within 0.1 eV of the edge, that vertical distance falls to about 0.01 eV. The other spin's edge lies about 1.77 eV lower.", "HSE06 puts the conduction bottom at zone-boundary point k = (0, 0, 0.5), so the electrons' masses may differ from these.", "HSE06 puts the valence top at zone-boundary point k = (0.5, 0.5, 0.5), so the holes' masses may differ from these.", "The gap of these bands, 1.17 eV, is well under HSE06's, 2.32, but HSE06 can overstate the gaps of such compounds, so either may be the nearer.", "The remaining notes are on the crystal's structure and ground state.", "The crystal's structure is within 0.1 Å of space group R3.", "The crystal's relaxation began in space group R3 with 34 atoms in the primitive cell, and didn't keep that symmetry.", "The magnetic order is undecided, since the lowest states are too close to rank with confidence. The spins lie 8.9 Å or more apart and hardly couple, so they would be paramagnetic at all but the lowest temperatures.", "The gap depends on the order: in r²SCAN+U and on the same k-points, another state, with opposed spins and no net moment, has a gap that is 0.06 eV wider."], "on_the_method": {"known_error": "We have no test on magnets or on bands as narrow as its electrons' and holes', whose masses depend strongly on the functional and the U, and whose real carriers often hop as small polarons."}}, "run_times": {"this_property": ["r²SCAN+U single point with band energies, 5 runs (34 atoms, 80 k-points, spin-polarised): from 1.8 min (bands at 1 k-point) to 6.3 min (bands at 320 k-points) on 16 vCPUs (AMD EPYC), summing to 23 min.", "BoltzTraP2, band interpolation and Boltzmann transport (34 atoms, 6 bands, 317 irreducible k-points): 5 s on 4 vCPUs (AMD EPYC).", "Together these used 6.2 vCPU-hours."]}}